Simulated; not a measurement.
{"formula": "Y6Ag2Ge", "space_group": "P-62m", "property": "Bader charges", "method": {"name": "r²SCAN, with Bader's analysis of the density", "program": "our DFT code", "known_error": "In our tests on over 100 crystals, our DFT code's and VASP's mean charges of an element differed by 0.01 e in the median, and by about 0.3 e at most, in perchlorates, where our DFT code's match a calculation with all the electrons."}, "notes": ["Sites are numbered by element in the order of the structure's list, and are given only where an element's atoms differ by 0.05 e or more.", "A Bader charge is not an oxidation state: in a salt it's usually smaller, and in an alloy it also counts how the atoms share the space.", "Our own script averages the atoms' charges, and gives any maximum of the density on a bond between two like atoms of a non-metal or metalloid to those atoms.", "Electrons between the atoms, as in an electride, count as an atom's unless the density has a maximum there.", "The remaining notes are on the crystal's structure and ground state.", "r²SCAN can give a metal moments that are too large, or that the real one lacks, and can choose the wrong order."], "values": {"mean_charges_e": {"Y": 1.18, "Ag": -2.24, "Ge": -2.62}, "charges_of_unlike_sites_e": {"Y1": 1.13, "Y2": 1.24}, "mean_basin_volumes_Å3": {"Y": 21.6, "Ag": 38.9, "Ge": 36.3}}, "structure": {"cell": {"a": 8.255, "c": 4.126}, "sites": [["Y", "3f", 0.2535, 0, 0], ["Y", "3g", 0.5981, 0, 0.5], ["Ag", "2c", "1/3", "2/3", 0], ["Ge", "1b", 0, 0, 0.5]], "relaxed_in": "r²SCAN", "starting_structure": "a calculated one from the Open Quantum Materials Database"}, "ground_state": {"method": "r²SCAN", "program": "our DFT code", "energy_above_hull_meV_per_atom": 69, "magnetic_order": "ferromagnetic"}, "run_times": {"this_property": ["Our DFT code, r²SCAN single point with Bader charges, 2 runs (9 atoms, 432 k-points, spin-polarised): 3.2 to 4.9 min each on 4 vCPUs (Intel Xeon)."]}}